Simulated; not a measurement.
{"formula": "YPd3Al9", "space_group": "R32", "property": "optical response and colour of a metal", "method": {"name": "r²SCAN", "program": "dft", "known_error": "In our tests on 21 metals, its reflectance near 633 nm missed the measured one by 4 percentage points in the median, but by 19 to 28 in copper, TiN and AuAl₂, and in an earlier test by 38 in VN."}, "notes": ["The spectrum is that of independent particles, without local fields or spin–orbit coupling. The free electrons' damping isn't calculated, but taken as 0.1 eV. The transitions between bands are smeared by 0.1 eV, and their lifetimes, which would smooth peaks and dips, are left out.", "A reflectance is a flat surface's at normal incidence, and the colour is that of its mirror reflection in daylight. They and ε are means over polarisations. The film is free-standing and has that mean ε, and the sunlight is AM1.5G. The sphere is far smaller than the wavelength, and a value for a range is a mean over photon energy.", "The lowest plasmon is taken as the first energy at which ε₁ rises through zero with an ε₂ under 2, or under 5 if that zero is sharp. The strongest peak of energy loss can lie far higher. Over 8 eV ε₁ often grazes zero, so the plasmon can be many eV wide, and another zero could have counted. Its energy hasn't been tested against measurement."], "values": {"unscreened_plasma_energy_of_free_electrons_eV": 3.51, "least_unscreened_plasma_energy_over_polarisations_eV": 3.3, "polarisation_of_plasmon_and_onset": "none, as they are those of the mean ε", "lowest_plasmon_eV": 15.67, "interband_onset_eV": null, "reflectance_percent": {"450 nm": 55, "550 nm": 50, "633 nm": 51, "650 nm": 51}, "permittivity_at_633_nm": {"ε1": 7.8, "ε2": 22}, "interband_ε2": {"0.5 eV": 27, "0.75 eV": 17, "1 eV": 18, "1.25 eV": 18, "1.5 eV": 22, "2 eV": 21, "3 eV": 21, "5 eV": 6.2}, "colour_CIELAB": {"L*": 76, "a*": 1, "b*": -4, "C*": 4}, "sunlight_absorbed_by_an_opaque_piece_percent": 47, "daylight_through_a_10_nm_film_percent": 20, "width_of_hyperbolic_range_eV": 0.0, "absorption_of_a_small_sphere_in_water_um2_per_um3": {"400 to 700 nm": 10, "700 to 1350 nm": 4.7}, "mean_interband_ε2_from_800_to_2500_nm": 19}, "structure": {"cell": {"a": 7.471, "c": 28.271}, "sites": [["Y", "6c", 0, 0, 0.1669], ["Pd", "18f", -0.0001, 0.6586, 0.4185], ["Al", "6c", 0, 0, 0.0501], ["Al", "6c", 0, 0, 0.2837], ["Al", "6c", 0, 0, 0.384], ["Al", "9d", 0.6667, 0, 0], ["Al", "9e", 0.7956, 0, 0.5], ["Al", "18f", 0, 0.3272, 0.5651]], "relaxed_in": "r²SCAN", "starting_structure": "a guess, made by putting other elements into another crystal's structure, and relaxing or resizing it with learned potentials"}, "ground_state": {"method": "r²SCAN", "program": "dft", "energy_above_hull_meV_per_atom": 0, "magnetic_order": "none"}, "notes_on_the_results": {"notes": ["The free electrons' plasma energy is 3.51 eV (3.6 across c and 3.3 along c). The mean ε₁ first rises through zero at 0.82 eV, but with an ε₂ of 18 that is too damped to count as a plasmon. The lowest zero that is sharp, or has little loss, is the plasmon at 15.67 eV.", "Up to 8 eV, the mean ε₂ of the transitions between bands has a local peak of 24 at 2.6 eV. It is already over 1 at 0.3 eV, the lowest energy that is looked at, so no onset is given. A clear window, in which it stays under 1 just above the plasmon, is looked for only where the plasmon lies under 5 eV.", "At 633 nm, depending on the polarisation, it reflects 50% across c and 53% along c, a contrast of 3 points.", "The absorption of a small sphere of it in water has no strong, clear peak between 0.5 and 5 eV, but rises to 78 μm² per μm³ by 5 eV. The sphere's plasmon needs ε₁ near −3.5 and a small ε₂.", "From 2.57 eV to 3.17 eV, ε₁ is negative for one polarisation and positive for another, and that is the widest of several such stretches. But to count as hyperbolic it has to be larger in size than ε₂ in both, and no such range is 0.05 eV wide. Within that stretch it comes nearest at 2.83 eV, where ε is 3.7 + 22i across c and −3.6 + 22i along c."]}, "run_times": {"this_property": ["r²SCAN single point with independent-particle optics (26 atoms, 196 k-points, 267 bands, k·p interpolation between the k-points): 1.7 min on 16 vCPUs (AMD EPYC)."]}}